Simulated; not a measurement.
{"formula": "C3H4KN3OS3", "space_group": "P-1", "property": "band gap under pressure", "method": {"name": "r²SCAN+rVV10, from cells of slightly less and more volume with the shape and atoms relaxed, at 0 K", "program": "dft", "known_error": "In our tests of r²SCAN on nine mostly stiff crystals without moments, the gap's dE/d ln V was on average 1.0 eV from the measured one and its dE/dP 7 meV per GPa, though a soft crystal's error per GPa can be many times that."}, "notes": ["The remaining notes are on the crystal's structure and ground state.", "The gap in r²SCAN+rVV10 is typically 20 to 30% too narrow, by our tests."], "values": {"gap_slope_with_pressure_meV_per_GPa": -100, "gap_slope_with_log_volume_eV": 1.66, "least_direct_gap_slope_with_log_volume_eV": 1.66, "hydrostatic_bulk_modulus_GPa": 16.6}, "structure": {"cell": {"a": 7.143, "b": 10.264, "c": 11.563, "alpha": 75.94, "beta": 81.53, "gamma": 88.87}, "sites": [["K", "2i", 0.2247, 0.3727, 0.4035], ["K", "2i", 0.2298, 0.5652, 0.0482], ["C", "2i", 0.0781, 0.2353, 0.0998], ["C", "2i", 0.1903, 0.0272, 0.0592], ["C", "2i", 0.2253, 0.027, 0.5206], ["C", "2i", 0.2599, 0.2396, 0.9164], ["C", "2i", 0.3266, 0.8146, 0.4825], ["C", "2i", 0.4056, 0.0252, 0.3381], ["O", "2i", 0.0563, 0.5906, 0.2891], ["O", "2i", 0.4793, 0.4132, 0.1694], ["N", "2i", 0.087, 0.098, 0.1301], ["N", "2i", 0.1626, 0.3059, 0.992], ["N", "2i", 0.2402, 0.8895, 0.5554], ["N", "2i", 0.2742, 0.1025, 0.9516], ["N", "2i", 0.3113, 0.0943, 0.412], ["N", "2i", 0.407, 0.8866, 0.3729], ["H", "2i", 0.0196, 0.0445, 0.2131], ["H", "2i", 0.0872, 0.682, 0.2891], ["H", "2i", 0.0748, 0.4044, 0.7261], ["H", "2i", 0.1759, 0.8385, 0.6397], ["H", "2i", 0.3503, 0.0519, 0.8934], ["H", "2i", 0.4301, 0.5397, 0.7996], ["H", "2i", 0.4802, 0.8342, 0.3156], ["H", "2i", 0.4943, 0.6832, 0.8074], ["S", "2i", 0.0433, 0.6865, 0.8004], ["S", "2i", 0.1036, 0.106, 0.6191], ["S", "2i", 0.2136, 0.8617, 0.1024], ["S", "2i", 0.3339, 0.6468, 0.5255], ["S", "2i", 0.3683, 0.3192, 0.7779], ["S", "2i", 0.4712, 0.8995, 0.7967]], "relaxed_in": "r²SCAN+rVV10", "starting_structure": "a measured one from the Crystallography Open Database"}, "ground_state": {"method": "r²SCAN+rVV10", "program": "dft", "energy_above_hull_meV_per_atom": 79, "band_gap_eV": 2.49, "magnetic_order": "none"}, "notes_on_the_results": {"notes": ["With 2% less and more volume (steps of 0.02 in ln V), and the shape and atoms relaxed, the pressure changes by +0.36 and −0.31 GPa, which is a bulk modulus of 16.6 GPa. Each 1% of volume changes a by 0.59%, b by 0.13% and c by 0.31%, and the angles too.", "The r²SCAN+rVV10 gap changes by −33 meV when squeezed and by +33 meV when stretched, so dE/d ln V is 1.66 eV and dE/dP is −100.2 meV per GPa.", "The gap stays direct, so the least direct gap has nearly the same slope."]}, "run_times": {"this_property": ["r²SCAN+rVV10 relaxation in a fixed cell, 11 runs (60 atoms, 54 k-points): from 46 s (3 steps) to 2.2 min (7 steps) on 16 vCPUs, summing to 15 min.", "r²SCAN+rVV10 single point with band energies, 3 runs (60 atoms, 12 k-points, bands at 28 k-points): 21 to 27 s each on 16 vCPUs (AMD EPYC), summing to 74 s.", "Together these used 4.3 vCPU-hours."]}}